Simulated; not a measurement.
{"molecule": "PdS", "what": "The cross section and rate for the ionisation of palladium monosulfide by electrons, with its polarisability, in the gas", "formula": "PdS", "about": "Each species is calculated as one molecule in vacuum, in its lowest form found. Molecules are chosen to fill series, and some have never been made.", "series": ["The ions of MS, in the gas"], "method": {"structure": "The lowest form found of the neutral, a triplet, from starts that the learned potential OrbMol-v2 proposed. It was relaxed in ωB97X-D3(BJ), in PySCF.", "cross_section": "The binary-encounter-Bethe (BEB) model of Kim and Rudd (Phys. Rev. A 50, 3954), a formula with no fitted constant, on the binding and kinetic energies of Hartree–Fock orbitals from PySCF 2.15.1. Those are in def2-TZVP. The level with the largest share (82%) of the orbital that ωB97X-D3(BJ)'s ion lacks is moved to ωB97M-V's vertical ionisation energy, as is any that lies above that, and the others keep Hartree–Fock's energies, which are often too deep. The rates depend strongly on those levels, so they're rougher than the peak. It's the total over all the ions that a collision gives, but leaves out excitation followed by autoionisation. Orbitals of like energies are listed together. Atoms beyond Ne have that basis uncontracted, and SBKJC core potentials, after Huo and Kim (Chem. Phys. Lett. 319, 576). Ionisation from those cores is left out.", "on_G₀W₀'s_levels": "The same sum, on ωB97X-D3(BJ)'s orbitals in that basis, with their binding energies from PySCF's G₀W₀ (density-fitted, by analytic continuation), and with no level moved. Each estimates a band of the photoelectron spectrum, without spin–orbit coupling, though beyond about 20 eV a real band often breaks up into satellites. Levels that DFT puts deeper than 40 eV only keep DFT's energies, and are marked so. A level's make-up is Löwdin's, in the free atoms' orbitals. Each spin has levels of its own, which only roughly stand for the ion's multiplets.", "dipole_and_polarisability": "ωB97M-V without its VV10 term, in PySCF, with all electrons in x2c-TZVPPall and diffuse functions. The polarisability is the electronic part alone, from the dipole in small static fields."}, "checks_against_measurements": ["On 1 measured peak cross section of a transition metal's compound, BEB on Hartree–Fock's levels is off by 0.30 Å² (2.0%), but that is too few to judge. BEB on G₀W₀'s levels is off by 9.7%.", "The rates, and the cross sections away from the peak, aren't checked.", "On 23 measured first photoelectron bands of transition metals' compounds (mostly closed shells), G₀W₀ is off by a mean of 0.25 eV (2.6%) and at most 0.7 eV, which passes the limit of 5% that was set beforehand. Their deeper levels aren't checked.", "On 16 measured polarisabilities (of hydrides, halides, three metallocenes and OsO4), ωB97M-V is off by a mean of 0.31 Å³ (3.6%), which passes the limit of 6% that was set beforehand, as do its trends. It had no case like this one, so this counts as unchecked."], "vertical_ionisation_energy_eV": {"ωB97M-V": 8.43, "PBE0-D3(BJ)": 8.51, "r²SCAN-D4": 8.61, "B2GP-PLYP-D3(BJ)": 8.79, "CCSD(T)": 8.59}, "Hartree–Fock_orbitals_[binding_eV,kinetic_eV,electrons]": [[8.8, 30.8, 1, "moved to the ionisation energy"], [9.2, 23.8, 1], [9.2, 33.1, 1], [9.7, 25.8, 1], [10.7, 36.7, 1], [12.4, 81.2, 2], [12.6, 76.9, 1], [13.3, 84.1, 2], [13.9, 66.1, 1], [14.6, 66.8, 2], [15.4, 78.9, 1], [21.9, 17.1, 1], [25.1, 14.7, 1], [68.5, 70.3, 3], [70.4, 70.4, 2], [71.6, 70.3, 1], [109.0, 44.6, 2]], "BEB_cross_section_Å²": {"10 eV": 0.322, "12 eV": 1.11, "15 eV": 2.46, "20 eV": 4.54, "30 eV": 7.09, "50 eV": 8.93, "70 eV": 9.21, "100 eV": 8.88, "200 eV": 7.1, "500 eV": 4.24, "1000 eV": 2.59}, "its_peak": {"eV": 68, "Å²": 9.21}, "BEB_rate_coefficient_for_Maxwellian_electrons_m³_per_s": {"kT = 2 eV": {"value": 5.2e-16, "with_the_methods'_highest_and_lowest_ionisation_energies": [4.9e-16, 5.2e-16]}, "kT = 3 eV": {"value": 3.4e-15, "with_the_methods'_highest_and_lowest_ionisation_energies": [3.2e-15, 3.4e-15]}, "kT = 5 eV": {"value": 1.8e-14, "with_the_methods'_highest_and_lowest_ionisation_energies": [1.7e-14, 1.8e-14]}, "kT = 10 eV": {"value": 7.7e-14, "with_the_methods'_highest_and_lowest_ionisation_energies": [7.5e-14, 7.7e-14]}}, "on_G₀W₀'s_levels": {"G₀W₀_levels_[binding_eV,kinetic_eV,electrons,make-up]": [[8.3, 41.5, 1, "48% S 3p, 36% Pd 4d"], [8.6, 44.6, 1, "48% S 3p, 39% Pd 4d"], [9.4, 50.0, 2, "60% S 3p, 40% Pd 4d"], [9.5, 81.3, 2, "100% Pd 4d"], [9.9, 82.0, 2, "100% Pd 4d"], [10.2, 56.7, 2, "71% Pd 4d, 28% S 3p"], [11.9, 51.5, 3, "57% Pd 4d, 40% S 3p"], [12.4, 51.3, 1, "52% Pd 4d, 43% S 3p"], [20.0, 15.2, 1, "88% S 3s"], [21.8, 14.3, 1, "91% S 3s"], [60.0, 70.7, 5, "100% Pd 4p", "DFT's"], [61.1, 70.5, 1, "99% Pd 4p", "DFT's"], [95.4, 45.3, 2, "99% Pd 4s", "DFT's"]], "BEB_cross_section_Å²": {"10 eV": 0.366, "12 eV": 1.41, "15 eV": 3.21, "20 eV": 5.54, "30 eV": 8.45, "50 eV": 10.6, "70 eV": 10.9, "100 eV": 10.6, "200 eV": 8.46, "500 eV": 5.04, "1000 eV": 3.07}, "its_peak": {"eV": 70, "Å²": 10.9}, "BEB_rate_coefficient_for_Maxwellian_electrons_m³_per_s": {"kT = 2 eV": 6.7e-16, "kT = 3 eV": 4.3e-15, "kT = 5 eV": 2.2e-14, "kT = 10 eV": 9.3e-14}, "agreement": "Its first level, at 8.30 eV, is 1% below ωB97M-V's vertical ionisation energy without its spin–orbit shift. Its peak is 18% above that on Hartree–Fock's levels, and its rate at kT = 3 eV is 26% above theirs."}, "in_ωB97M-V": {"dipole_moment_D": 3.0, "mean_polarisability_Å³": 8.3}, "atoms_in_ωB97X-D3(BJ)_Å": "Pd 0.000 0.000 0.000; S -1.645 0.517 1.194", "run_times": ["ωB97X-D3(BJ) relaxations of a neutral species, with its vibrations, and its single points in four functionals and with spin–orbit coupling, and its ions at that structure, its Hartree–Fock orbitals and its dipole in small fields, in PySCF (2 atoms): 255 s on 4 vCPUs (AMD EPYC).", "ωB97X-D3(BJ) single points of a neutral and its cation, with the neutral's Hartree–Fock orbitals and G0W0 levels, in PySCF (2 atoms): 30 s on 4 vCPUs (AMD EPYC)."]}